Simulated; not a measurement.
{"formula": "Ba2Pt3CuSi4", "space_group": "P-4m2", "property": "optical response and colour of a metal", "method": {"name": "r²SCAN", "program": "dft", "known_error": "In our tests on 21 metals, its reflectance near 633 nm missed the measured one by 4 percentage points in the median, but by 19 to 28 in copper, TiN and AuAl₂, and in an earlier test by 38 in VN."}, "notes": ["The spectrum is that of independent particles, without local fields or spin–orbit coupling. The free electrons' damping isn't calculated, but taken as 0.1 eV. The transitions between bands are smeared by 0.1 eV, and their lifetimes, which would smooth peaks and dips, are left out.", "A reflectance is a flat surface's at normal incidence, and the colour is that of its mirror reflection in daylight. They and ε are means over polarisations. The film is free-standing and has that mean ε, and the sunlight is AM1.5G. The sphere is far smaller than the wavelength, and a value for a range is a mean over photon energy.", "The lowest plasmon is taken as the first energy at which ε₁ rises through zero with an ε₂ under 2, or under 5 if that zero is sharp. The strongest peak of energy loss can lie far higher. Over 8 eV ε₁ often grazes zero, so the plasmon can be many eV wide, and another zero could have counted. Its energy hasn't been tested against measurement."], "values": {"unscreened_plasma_energy_of_free_electrons_eV": 4.4, "least_unscreened_plasma_energy_over_polarisations_eV": 3.19, "polarisation_of_plasmon_and_onset": "across c", "lowest_plasmon_eV": 12.53, "interband_onset_eV": null, "reflectance_percent": {"450 nm": 44, "550 nm": 55, "633 nm": 62, "650 nm": 62}, "permittivity_at_633_nm": {"ε1": -8.2, "ε2": 13}, "interband_ε2": {"0.5 eV": 60, "0.75 eV": 48, "1 eV": 30, "1.25 eV": 19, "1.5 eV": 19, "2 eV": 12, "3 eV": 6.1, "5 eV": 6.8}, "plasmonic_quality_−ε1/ε2_at_633_nm": 0.63, "colour_CIELAB": {"L*": 79, "a*": -2, "b*": 12, "C*": 13}, "sunlight_absorbed_by_an_opaque_piece_percent": 39, "daylight_through_a_10_nm_film_percent": 37, "width_of_hyperbolic_range_eV": 0.0, "absorption_of_a_small_sphere_in_water_um2_per_um3": {"400 to 700 nm": 29, "700 to 1350 nm": 6.2}, "mean_interband_ε2_from_800_to_2500_nm": 33}, "structure": {"cell": {"a": 4.394, "c": 10.125}, "sites": [["Ba", "2g", 0, 0.5, 0.2508], ["Pt", "1a", 0, 0, 0], ["Pt", "2g", 0, 0.5, 0.6149], ["Cu", "1b", 0.5, 0.5, 0], ["Si", "1c", 0.5, 0.5, 0.5], ["Si", "1d", 0, 0, 0.5], ["Si", "2g", 0, 0.5, 0.882]], "relaxed_in": "r²SCAN", "starting_structure": "a guess, made by putting other elements into a known structure and scaling its cell"}, "ground_state": {"method": "r²SCAN", "program": "dft", "energy_above_hull_meV_per_atom": 142, "magnetic_order": "none"}, "notes_on_the_results": {"notes": ["The free electrons' plasma energy is 4.40 eV (4.9 across c and 3.2 along c). The plasmon is given for light polarised across c, where the crystal conducts best. That polarisation's ε₁ first rises through zero at 3.00 eV, but with an ε₂ of 7.7 that is too damped to count as a plasmon. The lowest zero that is sharp, or has little loss, is the plasmon at 12.53 eV.", "For light polarised across c, the ε₂ of the transitions between bands is already over 1 at 0.3 eV, the lowest energy that is looked at, so no onset is given. A clear window, in which it stays under 1 just above the plasmon, is looked for only where the plasmon lies under 5 eV.", "At 633 nm, by axis, ε is −6.0 + 13i across c and −13 + 14i along c. Depending on the polarisation, it reflects 58% across c and 70% along c, a contrast of 12 points.", "Between 0.5 and 5 eV, a small sphere of it in water absorbs with its most prominent peak at 2.77 eV, where its cross-section for each volume is 44 μm² per μm³ and ε is −1.6 + 3.8i for the polarisation that absorbs most. The sphere's plasmon needs ε₁ near −3.5 and a small ε₂.", "From 6.78 eV to 8 eV, the highest that is looked at, ε₁ is negative for one polarisation and positive for another, and that is the widest of several such stretches. But to count as hyperbolic it has to be larger in size than ε₂ in both, and no such range is 0.05 eV wide. Within that stretch it comes nearest at 7.02 eV, where ε is −0.44 + 5.9i across c and 0.38 + 5.1i along c."]}, "run_times": {"this_property": ["r²SCAN single point with independent-particle optics (10 atoms, 294 k-points, 147-point k-mesh for the optics, 140 bands, k·p interpolation between the k-points): 87 s on 4 vCPUs (AMD EPYC)."]}}